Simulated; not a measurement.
{"series": "Ti–O pairs in conductors", "what_changes": "the host", "about": "These values are gathered from the members' own records, and the series may have further members that aren't given here. A pair of members is compared in the methods that have both. The methods disagree on it if two put it in opposite orders, each by more than any stated margin, and it's otherwise too close to tell if one is within that margin. Signs are counted likewise. A percentage is null where the mean size is within the margin. Agreement between methods doesn't show that they're right.", "quantities": [{"quantity": "the greatest binding energy among the forms calculated, positive where the two attract, in eV", "methods_and_checks": [{"for": ["Al, with Ti (in place of Al) and O (between the sites)"], "about": "Plane-wave PAW DFT in VASP 6.6.1, at 0 K and with no zero-point energy, in one periodic supercell of the ideal crystal. The learned potential PET-MAD proposed starts, and r²SCAN relaxed them. PBEsol and RPBE are single points on those structures, scaled to each one's own volume, and might themselves prefer others. r²SCAN is corrected to a denser k-mesh, on which the other two ran self-consistently. All three share r²SCAN's correction for elastic images. Against five measured pairs of substitutional metals in Cu and Ag, r²SCAN's mean error is 0.03 eV (29%), and it missed our mark on their differences, so close members may be out of order. It binds six measured pairs with interstitial guests in Nb and Ta 8 to 80% too weakly, which met our mark for two interstitials, and missed it for an interstitial with a substitutional guest. Compounds haven't been checked. In three tests in Al and Cu, a larger cell moved r²SCAN's values by 0.001 to 0.08 eV (2 to 60%)."}, {"for": ["Cu, with Ti (in place of Cu) and O (between the sites)", "CuAl₂, with Ti (in place of Al) and O (between the sites)", "Ir, with Ti (in place of Ir) and O (off-centre in a vacancy of Ir)", "Mo, with Ti (in place of Mo) and O (between the sites)", "Nb, with Ti (in place of Nb) and O (between the sites)", "NiAl, with Ti (in place of Al) and O (off-centre in a vacancy of Ni)", "Rh, with Ti (in place of Rh) and O (between the sites)", "Ru, with Ti (in place of Ru) and O (between the sites)", "RuAl, with Ti (in place of Al) and O (between the sites)"], "about": "Plane-wave PAW DFT in VASP 6.6.1, at 0 K and with no zero-point energy, in one periodic supercell of the ideal crystal. The learned potential PET-MAD proposed starts, and r²SCAN relaxed them. PBEsol and RPBE are single points on those structures, scaled to each one's own volume, and might themselves prefer others. All three share r²SCAN's corrections for a denser k-mesh and for elastic images. Against five measured pairs of substitutional metals in Cu and Ag, r²SCAN's mean error is 0.03 eV (29%), and it missed our mark on their differences, so close members may be out of order. It binds six measured pairs with interstitial guests in Nb and Ta 8 to 80% too weakly, which met our mark for two interstitials, and missed it for an interstitial with a substitutional guest. Compounds haven't been checked. In three tests in Al and Cu, a larger cell moved r²SCAN's values by 0.001 to 0.08 eV (2 to 60%)."}, {"for": ["fcc-Co, with Ti (in place of Co) and O (between the sites)"], "about": "Plane-wave PAW DFT in VASP 6.6.1, at 0 K and with no zero-point energy, in one periodic supercell of the ideal crystal. The learned potential PET-MAD proposed starts, and r²SCAN relaxed them. PBEsol and RPBE are single points on those structures, scaled to each one's own volume, and might themselves prefer others. All three share r²SCAN's corrections for a denser k-mesh and for elastic images. Against five measured pairs of substitutional metals in Cu and Ag, r²SCAN's mean error is 0.03 eV (29%), and it missed our mark on their differences, so close members may be out of order. It binds six measured pairs with interstitial guests in Nb and Ta 8 to 80% too weakly, which met our mark for two interstitials, and missed it for an interstitial with a substitutional guest. Compounds haven't been checked. In three tests in Al and Cu, a larger cell moved r²SCAN's values by 0.001 to 0.08 eV (2 to 60%). r²SCAN overstates cobalt's moment, which may shift these energies. In this host it often binds close pairs with C or N far more strongly than the other two methods, by enough to change the sign."}], "members": [{"member": "Al, with Ti (in place of Al) and O (between the sites)", "note": "r²SCAN's are 4.33 Å apart. Its own record lists doubts.", "PBEsol": 0.093, "RPBE": 0.082}, {"member": "Cu, with Ti (in place of Cu) and O (between the sites)", "note": "r²SCAN's are 1.82 Å apart.", "r²SCAN": 1.327, "PBEsol": 1.311, "RPBE": 1.313}, {"member": "CuAl₂, with Ti (in place of Al) and O (between the sites)", "note": "r²SCAN's are 3.68 Å apart. Its own record lists doubts.", "r²SCAN": 0.09, "PBEsol": 0.044, "RPBE": 0.092}, {"member": "Ir, with Ti (in place of Ir) and O (off-centre in a vacancy of Ir)", "note": "r²SCAN's are 1.87 Å apart. Its own record lists doubts.", "r²SCAN": 0.824, "PBEsol": 0.794, "RPBE": 0.778}, {"member": "Mo, with Ti (in place of Mo) and O (between the sites)", "note": "r²SCAN's are 1.87 Å apart.", "r²SCAN": 0.853, "PBEsol": 0.819, "RPBE": 0.765}, {"member": "Nb, with Ti (in place of Nb) and O (between the sites)", "note": "r²SCAN's are 1.95 Å apart.", "r²SCAN": 0.51, "PBEsol": 0.541, "RPBE": 0.478}, {"member": "NiAl, with Ti (in place of Al) and O (off-centre in a vacancy of Ni)", "note": "r²SCAN's are 1.97 Å apart. Its own record lists doubts.", "r²SCAN": 0.551, "PBEsol": 0.525, "RPBE": 0.492}, {"member": "Rh, with Ti (in place of Rh) and O (between the sites)", "note": "r²SCAN's are 1.87 Å apart. Its own record lists doubts.", "r²SCAN": 0.828, "PBEsol": 0.848, "RPBE": 0.797}, {"member": "Ru, with Ti (in place of Ru) and O (between the sites)", "note": "r²SCAN's are 1.83 Å apart. Its own record lists doubts.", "r²SCAN": 1.051, "PBEsol": 1.05, "RPBE": 0.984}, {"member": "RuAl, with Ti (in place of Al) and O (between the sites)", "note": "r²SCAN's are 1.92 Å apart.", "r²SCAN": 0.243, "PBEsol": 0.323, "RPBE": 0.27}, {"member": "fcc-Co, with Ti (in place of Co) and O (between the sites)", "note": "r²SCAN's are 1.89 Å apart. Its own record lists doubts.", "r²SCAN": 0.906, "PBEsol": 0.738, "RPBE": 0.813}]}, {"quantity": "the binding energy of the closest form calculated (r²SCAN's lowest of any within 0.15 Å of the least distance), positive where the two attract, in eV", "methods_and_checks": [{"for": ["Al, with Ti (in place of Al) and O (between the sites)"], "about": "Plane-wave PAW DFT in VASP 6.6.1, at 0 K and with no zero-point energy, in one periodic supercell of the ideal crystal. The learned potential PET-MAD proposed starts, and r²SCAN relaxed them. PBEsol and RPBE are single points on those structures, scaled to each one's own volume, and might themselves prefer others. r²SCAN is corrected to a denser k-mesh, on which the other two ran self-consistently. All three share r²SCAN's correction for elastic images. Against five measured pairs of substitutional metals in Cu and Ag, r²SCAN's mean error is 0.03 eV (29%), and it missed our mark on their differences, so close members may be out of order. It binds six measured pairs with interstitial guests in Nb and Ta 8 to 80% too weakly, which met our mark for two interstitials, and missed it for an interstitial with a substitutional guest. Compounds haven't been checked. In three tests in Al and Cu, a larger cell moved r²SCAN's values by 0.001 to 0.08 eV (2 to 60%)."}, {"for": ["Cu, with Ti (in place of Cu) and O (between the sites)", "CuAl₂, with Ti (in place of Al) and O (between the sites)", "Ir, with Ti (in place of Ir) and O (off-centre in a vacancy of Ir)", "Mo, with Ti (in place of Mo) and O (between the sites)", "Nb, with Ti (in place of Nb) and O (between the sites)", "NiAl, with Ti (in place of Al) and O (off-centre in a vacancy of Ni)", "Rh, with Ti (in place of Rh) and O (between the sites)", "Ru, with Ti (in place of Ru) and O (between the sites)", "RuAl, with Ti (in place of Al) and O (between the sites)"], "about": "Plane-wave PAW DFT in VASP 6.6.1, at 0 K and with no zero-point energy, in one periodic supercell of the ideal crystal. The learned potential PET-MAD proposed starts, and r²SCAN relaxed them. PBEsol and RPBE are single points on those structures, scaled to each one's own volume, and might themselves prefer others. All three share r²SCAN's corrections for a denser k-mesh and for elastic images. Against five measured pairs of substitutional metals in Cu and Ag, r²SCAN's mean error is 0.03 eV (29%), and it missed our mark on their differences, so close members may be out of order. It binds six measured pairs with interstitial guests in Nb and Ta 8 to 80% too weakly, which met our mark for two interstitials, and missed it for an interstitial with a substitutional guest. Compounds haven't been checked. In three tests in Al and Cu, a larger cell moved r²SCAN's values by 0.001 to 0.08 eV (2 to 60%)."}, {"for": ["fcc-Co, with Ti (in place of Co) and O (between the sites)"], "about": "Plane-wave PAW DFT in VASP 6.6.1, at 0 K and with no zero-point energy, in one periodic supercell of the ideal crystal. The learned potential PET-MAD proposed starts, and r²SCAN relaxed them. PBEsol and RPBE are single points on those structures, scaled to each one's own volume, and might themselves prefer others. All three share r²SCAN's corrections for a denser k-mesh and for elastic images. Against five measured pairs of substitutional metals in Cu and Ag, r²SCAN's mean error is 0.03 eV (29%), and it missed our mark on their differences, so close members may be out of order. It binds six measured pairs with interstitial guests in Nb and Ta 8 to 80% too weakly, which met our mark for two interstitials, and missed it for an interstitial with a substitutional guest. Compounds haven't been checked. In three tests in Al and Cu, a larger cell moved r²SCAN's values by 0.001 to 0.08 eV (2 to 60%). r²SCAN overstates cobalt's moment, which may shift these energies. In this host it often binds close pairs with C or N far more strongly than the other two methods, by enough to change the sign."}], "members": [{"member": "Al, with Ti (in place of Al) and O (between the sites)", "note": "r²SCAN's are 2.04 Å apart. Its own record lists doubts.", "PBEsol": -0.154, "RPBE": -0.161}, {"member": "Cu, with Ti (in place of Cu) and O (between the sites)", "note": "r²SCAN's are 1.82 Å apart.", "r²SCAN": 1.327, "PBEsol": 1.311, "RPBE": 1.313}, {"member": "CuAl₂, with Ti (in place of Al) and O (between the sites)", "note": "r²SCAN's are 2.05 Å apart. Its own record lists doubts.", "r²SCAN": -0.043, "PBEsol": 0.03, "RPBE": 0.032}, {"member": "Ir, with Ti (in place of Ir) and O (off-centre in a vacancy of Ir)", "note": "r²SCAN's are 1.87 Å apart. Its own record lists doubts.", "r²SCAN": 0.824, "PBEsol": 0.794, "RPBE": 0.778}, {"member": "Mo, with Ti (in place of Mo) and O (between the sites)", "note": "r²SCAN's are 1.87 Å apart.", "r²SCAN": 0.853, "PBEsol": 0.819, "RPBE": 0.765}, {"member": "Nb, with Ti (in place of Nb) and O (between the sites)", "note": "r²SCAN's are 1.95 Å apart.", "r²SCAN": 0.51, "PBEsol": 0.541, "RPBE": 0.478}, {"member": "NiAl, with Ti (in place of Al) and O (off-centre in a vacancy of Ni)", "note": "r²SCAN's are 1.97 Å apart. Its own record lists doubts.", "r²SCAN": 0.551, "PBEsol": 0.525, "RPBE": 0.492}, {"member": "Rh, with Ti (in place of Rh) and O (between the sites)", "note": "r²SCAN's are 1.87 Å apart. Its own record lists doubts.", "r²SCAN": 0.828, "PBEsol": 0.848, "RPBE": 0.797}, {"member": "Ru, with Ti (in place of Ru) and O (between the sites)", "note": "r²SCAN's are 1.83 Å apart. Its own record lists doubts.", "r²SCAN": 1.051, "PBEsol": 1.05, "RPBE": 0.984}, {"member": "RuAl, with Ti (in place of Al) and O (between the sites)", "note": "r²SCAN's are 1.92 Å apart.", "r²SCAN": 0.243, "PBEsol": 0.323, "RPBE": 0.27}, {"member": "fcc-Co, with Ti (in place of Co) and O (between the sites)", "note": "r²SCAN's are 1.89 Å apart. Its own record lists doubts.", "r²SCAN": 0.906, "PBEsol": 0.738, "RPBE": 0.813}]}]}